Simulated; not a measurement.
{"formula": "Bi4Cu4Se9", "space_group": "Pnma", "property": "relaxed structure and formation energy", "method": {"name": "r²SCAN", "program": "dft", "known_error": "On compounds other than oxides and halides in our tests, it missed measured formation enthalpies by 0.06 eV per atom and volumes by 1.6% on average. Its competing phases and elements may have used any of our builds. Put on one zero, their energies agreed within 0.13 meV per atom in nine of ten, but about one magnetic run in fifty ended in another state."}, "notes": ["A learned potential took the relaxation's first steps, and DFT finished it. No distortion of lower symmetry was looked for, except any that an order of spins or orbitals brings, so the crystal may be unstable against one.", "The values with spin–orbit coupling rest on a further run, with no atom moved. All the others leave it out. In our tests on four compounds of Pb, formation energies lay 0.12 eV per atom below measured enthalpies on average without the coupling, and 0.03 below with it.", "The hull is built from a list of measured and predicted phases of these elements, in the same method. Most of those were relaxed by a learned potential and then loosely by DFT, which in a few left the potential's cell as it was.", "In our tests the cohesive energies of 22 transition metals missed by 0.4 eV per atom on average, and a compound carries its elements' errors in proportion.", "Without spin–orbit coupling, which lowers free atoms of Tl, Pb, Bi and Po, the cohesive energy is too high.", "A label such as Bi1 counts that element's sites, in the structure's order.", "The formation energy is relative to rhombohedral Bi, fcc Cu and trigonal Se.", "Our list of phases has no other structure of this formula, so none was compared.", "Its band edges weren't searched for again with spin–orbit coupling, so its gap with that may be too wide. Its two gaps alone don't show whether spin–orbit coupling has inverted the bands.", "r²SCAN puts Cu's and Ag's filled d levels too high, so such a compound's gap is typically 0.6 to 1.1 eV too narrow, and can close.", "With spin–orbit coupling a gap in r²SCAN is usually too narrow, unless the bands are inverted, so it needn't be nearer the real one than the gap without."], "caution": "Some of these results are doubtful; see the notes after them.", "values": {"formation_energy_eV_per_atom": -0.307, "energy_above_hull_meV_per_atom": 27, "cohesive_energy_eV_per_atom": 3.1, "band_gap_eV": 0.53, "gap_is_direct": true, "least_direct_gap_eV": 0.53, "density_g_per_cm3": 7.2, "volume_Å3_per_atom": 24.43, "magnetic_order": "none", "formation_energy_with_spin_orbit_eV_per_atom": -0.254, "band_gap_with_spin_orbit_eV": 0.15, "least_direct_gap_with_spin_orbit_eV": 0.16, "dimensions_of_bonding": 3, "is_polar": false, "nearest_neighbours_Å": {"Cu–Se": 2.37, "Bi–Se": 2.7}, "neighbours": {"Bi1": "6 Se (2 at 2.82, 2 at 2.95 and 2 at 3.15 Å) [BiSe₆ octahedron, uneven bonds, angles 81 to 96°]", "Bi2": "5 Se (1 at 2.70, 2 at 2.83 and 2 at 3.22 Å) [2 more Se at 3.73 Å]", "Bi3": "5 Se (1 at 2.74, 2 at 2.88 and 2 at 3.02 Å) [BiSe₅ square pyramid]", "Bi4": "7 Se at 2.79 to 3.37 Å", "Cu1 and Cu2": "4 Se at 2.39 to 2.54 Å and 2 Cu at 2.64 to 2.85 Å [CuSe₄ tetrahedron, angles 96 to 128°]", "Cu3": "4 Se (1 at 2.39, 1 at 2.42 and 2 at 2.45 Å) [CuSe₄ tetrahedron, angles 107 to 114°]", "Cu4": "4 Se (1 at 2.37, 2 at 2.38 and 1 at 2.93 Å) and 2 Cu at 2.64 Å [CuSe₄, with angles of 94, 107, 119 and 137°]", "Se1": "3 Cu (2 at 2.47 and 1 at 2.54 Å) and 3 Bi (1 at 2.95 and 2 at 3.10 Å)", "Se2": "3 Bi (2 at 2.82 and 1 at 2.95 Å)", "Se3": "1 Cu at 2.39 Å and 4 Bi (2 at 2.88 and 2 at 3.37 Å)", "Se4": "1 Cu at 2.39 Å and 3 Bi (1 at 2.70 and 2 at 3.02 Å)", "Se5": "1 Cu at 2.42 Å, 1 Se at 2.45 Å (Cu–Se–Se 109°) and 2 Bi at 2.93 Å", "Se6": "3 Cu (2 at 2.38 and 1 at 2.45 Å) and 1 Se at 2.45 Å", "Se7": "2 Cu at 2.37 and 2.39 Å (114° apart) and 2 Bi at 2.83 Å", "Se8": "2 Cu at 2.45 Å (114° apart) and 3 Bi (1 at 2.74 and 2 at 3.22 Å)", "Se9": "3 Cu (2 at 2.52 and 1 at 2.93 Å) and 3 Bi (1 at 2.79 and 2 at 3.15 Å)"}, "shortest_distances_of_other_pairs_Å": {"Bi–Cu": 3.47}, "lowest_mixture_of_other_formulas": [{"formula": "Bi2Se3", "space_group": "R-3m", "share_of_atoms": 0.588, "formation_energy_eV_per_atom": -0.431, "structure_is_from": "the Materials Project"}, {"formula": "Cu3Se2", "space_group": "P-42_1m", "share_of_atoms": 0.294, "formation_energy_eV_per_atom": -0.191, "structure_is_from": "the Materials Project"}, {"formula": "CuSe", "space_group": "P-3m1", "share_of_atoms": 0.118, "formation_energy_eV_per_atom": -0.203, "structure_is_from": "our own calculations"}], "energy_above_that_mixture_meV_per_atom": 27}, "structure": {"cell": {"a": 33.021, "b": 4.099, "c": 12.275}, "sites": [["Bi", "4c", 0.0272, 0.25, 0.1254], ["Bi", "4c", 0.2205, 0.25, 0.8491], ["Bi", "4c", 0.3909, 0.25, 0.2572], ["Bi", "4c", 0.4105, 0.25, 0.8873], ["Cu", "4c", 0.0144, 0.25, 0.571], ["Cu", "4c", 0.1384, 0.25, 0.1091], ["Cu", "4c", 0.1957, 0.25, 0.5648], ["Cu", "4c", 0.3131, 0.25, 0.6445], ["Se", "4c", 0.0197, 0.25, 0.3649], ["Se", "4c", 0.0315, 0.25, 0.8857], ["Se", "4c", 0.0859, 0.25, 0.6045], ["Se", "4c", 0.1423, 0.25, 0.9144], ["Se", "4c", 0.1523, 0.25, 0.406], ["Se", "4c", 0.1941, 0.25, 0.2411], ["Se", "4c", 0.2643, 0.25, 0.5027], ["Se", "4c", 0.3144, 0.25, 0.1705], ["Se", "4c", 0.4015, 0.25, 0.6613]], "relaxed_in": "r²SCAN", "before_relaxation": {"source": "a calculated one from the Open Quantum Materials Database", "space_group": "Pnma", "cell": {"a": 32.971, "b": 4.133, "c": 12.326}, "sites": [["Bi", "4c", 0.029, 0.25, 0.1231], ["Bi", "4c", 0.2208, 0.25, 0.8518], ["Bi", "4c", 0.3916, 0.25, 0.2623], ["Bi", "4c", 0.4104, 0.25, 0.8973], ["Cu", "4c", 0.013, 0.25, 0.5711], ["Cu", "4c", 0.1376, 0.25, 0.1133], ["Cu", "4c", 0.1975, 0.25, 0.572], ["Cu", "4c", 0.3158, 0.25, 0.6514], ["Se", "4c", 0.0209, 0.25, 0.3639], ["Se", "4c", 0.0308, 0.25, 0.8832], ["Se", "4c", 0.0855, 0.25, 0.6055], ["Se", "4c", 0.141, 0.25, 0.9165], ["Se", "4c", 0.1529, 0.25, 0.4138], ["Se", "4c", 0.1953, 0.25, 0.2484], ["Se", "4c", 0.2663, 0.25, 0.5081], ["Se", "4c", 0.3137, 0.25, 0.1766], ["Se", "4c", 0.4007, 0.25, 0.6674]]}}, "notes_on_the_results": {"notes": ["With a gap as narrow as this crystal's, r²SCAN can put the wrong valley lowest, as it does in Ge.", "Through its 5 to 7 Se, each Bi shares faces with 0 to 2 Bi, edges with 3 to 6 Bi and 0 to 3 Cu, and corners with 0 to 2 Bi and 6 to 7 Cu. Through its 4 Se, each Cu shares edges with 0 to 3 Bi and 0 to 2 Cu, and corners with 5 to 8 Bi and 2 to 3 Cu (Cu–Se–Cu 109 to 119°).", "No moments survive from a start with parallel spins.", "The band gap is direct, at Γ."]}, "run_times": {"relaxation_and_ground_state": ["The learned potential PET-MAD, first guess at the structure, which DFT may not use (68 atoms): 13 s on 4 vCPUs (AMD EPYC).", "r²SCAN single point, 3 runs (68 atoms): from 92 s (12 k-points) to 4.3 min (64 k-points) on 4 vCPUs, summing to 8.1 min.", "r²SCAN single point (68 atoms, 30 k-points): 5 s on one H100 GPU.", "r²SCAN relaxation (68 atoms, 21 k-points, 9 steps): 59 s on 16 vCPUs (AMD EPYC 9R45).", "r²SCAN single point with band energies (68 atoms, 20 k-points, bands at 42 k-points): 1.8 min on 16 vCPUs (AMD EPYC).", "r²SCAN single point with band energies (68 atoms, 20 k-points, bands at 8 k-points): 3.1 min on 4 vCPUs (Intel Xeon 6975P-C).", "r²SCAN+SOC single point with band energies (68 atoms, 12 k-points, bands at 12 k-points): 10 s on one H100 GPU.", "Together these used 91 vCPU-minutes and 14 s of an H100."]}}